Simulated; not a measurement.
{"kind": "a ferroelectric domain wall's energy and its barrier to moving", "material": "ZnO", "phase": "wurtzite (P6₃mc), whose non-polar parent has flat hexagonal layers. That phase is assumed, and needn't be the stable one, nor switch in practice", "condition": "a bulk crystal strained across its polar axis, by −4% in both directions, with c relaxed, as in a film", "wall": "180° wall on (31-40), an IDB* with a kink every 3½ cells, whose step moves those kinks", "method": "Plane-wave PAW DFT at 0 K, with no applied field and no zero-point energy, in our DFT code, whose builds are named with the runs below. The main method is r²SCAN+rVV10, on whose forces the structures were relaxed. The periodic cell has 140 sites and two walls, and is 26 Å long. Its first two vectors are the single domain's, and its third was free, under that domain's own stress, so that the energies are enthalpies. The two domains were joined at a plane and relaxed, from 3 starts. The learned potential PET-MAD then relaxed 15 shaken or shifted copies of one wall, and found no other low form that passed our tests. The step is a climbing elastic band of 7 images, on which one wall moves by 0.74 Å to its next like place, everywhere at once. PET-MAD relaxed 4 starting paths, and DFT 1 of them, with steps that the potential proposed. All that was done again in r²SCAN and PBEsol, each from its own relaxed crystal. The values in LDA and HSE06 are single points on the main method's structures, stretched to each one's own lattice, which tend to agree better than separate relaxations would. Our DFT code's energies are on a 4×2×1 k-mesh through Γ, where the relaxations had it shifted, at a cutoff of 540 eV (510 in HSE06). Its search for lower electronic states was on for each of those points, which were closed shells, without spin. A real wall moves far more easily, by small nuclei and with the help of heat.", "numerical_checks": "In a few early wurtzites and PbTiO₃, VASP's wall energies and barriers on the same structures lay within 3% of these. In 19 walls a search three times as wide changed no energy by over 0.1%, and lowered no barrier by over 3.4 mJ/m² (7%). In short cells of 17 wurtzites and PbTiO₃ the RPA's wall energies lay 3 to 14% over r²SCAN's, and its barriers within 9%. In AgI, CuI and CuBr its energies were 25 to 290% higher, and its barriers up to 41%. In nine fluorites its energies lay within 3%, but for the Pbca wall's, which were about 10 mJ/m² (35 to 71%) lower, and its barriers were up to 54% higher. In longer cells GaN's values moved by under 1%, and the energy and barrier of PbTiO₃'s 90° wall by 1.5 and 11%.", "series": ["The 180° wall on (31-40), an IDB* with a kink every 3½ cells, whose step moves those kinks, in bulk ZnO that is strained across its polar axis, changing the biaxial strain"], "lab_check": "No measured barrier or binding energy was found, nor any directly measured wall energy, so those are unchecked. The main method met five of six marks on walls' structure and gap, which were set beforehand. At GaN's (10-10) wall one domain's Ga layers lie 7.5 pm along c from the other's N layers, against a measured 8 ± 1 (7% less), and the wall expands by 4.7 pm, against 0 ± 4, which is the miss (1.7% of the planes' spacing; Labat et al., doi:10.1021/acsnano.5b03857). That plane is lower than (11-20), as is seen. The gap there is unchanged within 0.4%, where luminescence suggests a fall of 0.55% (arXiv:1607.04036). That met its mark only barely, so small changes of a gap shouldn't be trusted. In GaN with 31% Sc, the steps between facing columns are 2% larger for the metals, and 15% smaller for N, than those imaged in a film that its authors modelled at that share (arXiv:2312.08645).", "wall_energy_mJ_per_m2": {"r²SCAN+rVV10": 264.1, "r²SCAN": 237.4, "PBEsol": 227.6, "LDA": 264.5, "HSE06": 204.3}, "barrier_to_one_step_mJ_per_m2": {"r²SCAN+rVV10": 111.4, "r²SCAN": 107.9, "PBEsol": 106.6, "LDA": 118.8, "HSE06": 106.2}, "agreement": "The methods agree on the sign of the wall's energy, and span 23% of the largest value. The methods agree on the sign of the barrier, and span 11% of the largest value.", "frame": "The wall lies in the xy plane, with the domain A above it and B below, and a step moves it upwards, so that B grows. From the non-polar parent, A's cations are shifted against its anions towards +x, and B's towards −x, and at a 90° wall both towards +z as well. A row is a line of atoms along x.", "in_r²SCAN+rVV10": {"single_domain": {"lattice_Å": {"a": 3.097, "c": 5.405}, "tensile_stress_GPa": {"a": -9.2, "c": 0.0}, "change_of_polarisation_as_the_wall_passes_by_Berry_phases_µC_per_cm2": 207.7}, "expansion_across_the_wall_pm": 10, "offset_of_A's_cation_lattice_from_B's_along_x_and_y_pm": [83, -3], "rows_across_the_wall": {"columns": "element, height above the wall (Å), shift along x (Å) from the middle of its three anions in the basal plane and the two along c", "rows": ["Zn -6.1 -0.763", "Zn -5.8 -0.764", "Zn -5.3 -0.763", "Zn -5.1 -0.762", "Zn -4.6 -0.768", "Zn -4.3 -0.761", "Zn -3.8 -0.771", "Zn -3.6 -0.766", "Zn -3.1 -0.769", "Zn -2.9 -0.763", "Zn -2.4 -0.766", "Zn -2.1 -0.755", "Zn -1.6 -0.581", "Zn -1.4 -0.757", "Zn -0.9 -0.583", "Zn -0.6 -0.573", "Zn -0.1 -0.575", "Zn 0.1 0.575", "Zn 0.6 0.573", "Zn 0.9 0.583", "Zn 1.4 0.757", "Zn 1.6 0.581", "Zn 2.1 0.755", "Zn 2.4 0.766", "Zn 2.9 0.763", "Zn 3.1 0.768", "Zn 3.6 0.766", "Zn 3.8 0.770", "Zn 4.3 0.761", "Zn 4.6 0.769", "Zn 5.1 0.762", "Zn 5.3 0.763", "Zn 5.8 0.765", "Zn 6.1 0.762", "Zn 6.6 0.763"]}, "bonds_and_charges": {"about": "An ion's neighbours are the counter-ions within 1.27 times the mean of its three shortest bonds.", "in_a_domain": {"Zn": {"ions_by_number_of_neighbours": {"4": 2}, "shortest_mean_longest_bond_Å": [1.94, 1.943, 1.944], "least_and_most_Bader_charge": [1.29, 1.29]}, "O": {"least_and_most_Bader_charge": [-1.29, -1.29]}}, "within_2.9_Å_of_the_wall": {"Zn": {"ions_by_number_of_neighbours": {"4": 16}, "shortest_mean_longest_bond_Å": [1.901, 1.937, 1.993], "least_and_most_Bader_charge": [1.29, 1.3]}, "O": {"least_and_most_Bader_charge": [-1.3, -1.29]}}, "the_same_at_the_top_of_the_step": {"Zn": {"ions_by_number_of_neighbours": {"3": 1, "4": 15}, "shortest_mean_longest_bond_Å": [1.879, 1.934, 2.084], "least_and_most_Bader_charge": [1.27, 1.3]}, "O": {"least_and_most_Bader_charge": [-1.31, -1.28]}}}, "step": {"wall's_area_in_the_cell_Å2": 60.4, "images'_energies_meV": [0, 155, 362, 420, 367, 420, 362, 154, 0], "share_of_the_step's_dipole_by_formal_charges": [0.0, 0.12, 0.24, 0.34, 0.5, 0.66, 0.76, 0.88, 1.0], "furthest_move": "Zn, by 0.73 Å", "order": "The cell's 2 moving rows go one after another.", "field_that_would_tilt_every_image_below_the_start_to_first_order_MV_per_cm": 26.0}}, "in_r²SCAN": {"lattice_Å": {"a": 3.106, "c": 5.415}, "tensile_stress_GPa": {"a": -9.4, "c": 0.0}, "change_of_polarisation_as_the_wall_passes_by_Berry_phases_µC_per_cm2": 205.4}, "in_PBEsol": {"lattice_Å": {"a": 3.1, "c": 5.416}, "tensile_stress_GPa": {"a": -9.0, "c": 0.0}, "change_of_polarisation_as_the_wall_passes_by_Berry_phases_µC_per_cm2": 207.0}, "band_edges": {"about": "On the k-mesh, with the potentials lined up in the middles of the domains.", "r²SCAN+rVV10": {"gap_of_a_single_domain_eV": 1.148, "gap_of_the_cell_with_walls_eV": 1.14, "shifts_of_its_valence_and_conduction_edges_eV": [0.06, 0.05]}, "HSE06": {"gap_of_a_single_domain_eV": 2.478, "gap_of_the_cell_with_walls_eV": 2.49, "shifts_of_its_valence_and_conduction_edges_eV": [0.04, 0.06]}}, "structure_in_r²SCAN+rVV10": {"about": "The atoms within 5.5 Å of the plane where the domains were joined, in Å.", "cell": [[5.405, 0.0, 0.0], [0.0, 11.166, 0.0], [0.0, 6.391, 26.226]], "atoms": ["Zn 2.209 5.076 -5.385", "O 0.269 5.075 -5.383", "Zn -0.494 0.346 -5.119", "O 2.971 0.347 -5.121", "Zn 2.205 2.070 -4.650", "O 0.268 2.070 -4.646", "Zn -0.491 8.501 -4.374", "O 2.973 8.501 -4.376", "Zn 2.204 -0.948 -3.894", "O 0.269 -0.946 -3.889", "Zn -0.494 5.503 -3.647", "O 2.973 5.499 -3.648", "Zn 2.207 7.210 -3.141", "O 0.271 7.212 -3.136", "Zn -0.491 2.496 -2.904", "O 2.979 2.503 -2.914", "Zn 2.211 4.210 -2.403", "O 0.277 4.208 -2.411", "Zn -0.483 -0.514 -2.138", "O 2.986 -0.518 -2.156", "Zn 2.252 1.200 -1.713", "O 0.259 1.202 -1.701", "Zn -0.482 7.649 -1.387", "O 2.988 7.641 -1.403", "Zn 2.255 9.354 -0.944", "O 0.264 9.359 -0.934", "Zn -0.441 4.674 -0.690", "O 2.972 4.655 -0.694", "Zn 2.264 6.343 -0.181", "O 0.272 6.359 -0.174", "Zn 0.281 1.631 0.182", "O 2.273 1.614 0.176", "Zn 2.986 3.301 0.687", "O -0.427 3.320 0.691", "Zn 0.290 9.786 0.950", "O 2.281 9.781 0.940", "Zn 3.027 0.325 1.390", "O -0.443 0.333 1.406", "Zn 0.294 6.776 1.714", "O 2.286 6.775 1.701", "Zn 3.028 8.489 2.146", "O -0.441 8.493 2.163", "Zn 0.335 3.766 2.400", "O 2.268 3.768 2.408", "Zn 3.037 5.480 2.903", "O -0.434 5.473 2.914", "Zn 0.338 0.763 3.144", "O 2.275 0.761 3.140", "Zn 3.040 2.472 3.643", "O -0.427 2.476 3.645", "Zn 0.341 8.922 3.902", "O 2.275 8.920 3.896", "Zn 3.036 10.639 4.381", "O -0.428 10.640 4.382", "Zn 0.341 5.908 4.648", "O 2.277 5.908 4.643", "Zn 3.038 7.629 5.129", "O -0.427 7.628 5.130", "Zn 0.337 2.900 5.380", "O 2.277 2.901 5.379"]}, "run_times": ["r²SCAN+rVV10 relaxation of the unit cell in our DFT code, with starts or steps proposed by the learned potential PET-MAD, and its Berry phases, 2 runs (4 atoms): 22 to 25 s each on 8 vCPUs (AMD EPYC).", "r²SCAN+rVV10 relaxations and elastic bands of a clean wall in our DFT code, with starts or steps proposed by the learned potential PET-MAD (140 atoms): 1,365 s on 8 vCPUs (AMD EPYC).", "r²SCAN+rVV10 single points in our DFT code, with a search for lower electronic states (140 atoms): 176 s on 8 vCPUs (AMD EPYC).", "LDA relaxation of the unit cell in our DFT code, with starts or steps proposed by the learned potential PET-MAD, and its Berry phases, 2 runs (4 atoms): 22 to 58 s each on 8 vCPUs (AMD EPYC).", "LDA single points in our DFT code, with a search for lower electronic states (140 atoms): 125 s on 8 vCPUs (AMD EPYC).", "HSE06 relaxation of the unit cell in our DFT code, with starts or steps proposed by the learned potential PET-MAD, 2 runs (4 atoms): 25 to 40 s each on 8 vCPUs (AMD EPYC).", "HSE06 single points in our DFT code, with a search for lower electronic states (140 atoms): 67 s on one H200.", "r²SCAN relaxation of the unit cell in our DFT code, with starts or steps proposed by the learned potential PET-MAD, and its Berry phases, 2 runs (4 atoms): 23 to 30 s each on 8 vCPUs (AMD EPYC).", "r²SCAN relaxations and elastic bands of a clean wall in our DFT code, with starts or steps proposed by the learned potential PET-MAD (140 atoms): 1,267 s on 8 vCPUs (AMD EPYC).", "r²SCAN single points in our DFT code, with a search for lower electronic states (140 atoms): 157 s on 8 vCPUs (AMD EPYC).", "PBEsol relaxation of the unit cell in our DFT code, with starts or steps proposed by the learned potential PET-MAD, and its Berry phases, 2 runs (4 atoms): 19 to 29 s each on 8 vCPUs (AMD EPYC).", "PBEsol relaxations and elastic bands of a clean wall in our DFT code, with starts or steps proposed by the learned potential PET-MAD (140 atoms): 1,562 s on 8 vCPUs (AMD EPYC).", "PBEsol single points in our DFT code, with a search for lower electronic states (140 atoms): 123 s on 8 vCPUs (AMD EPYC)."]}